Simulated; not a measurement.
{"formula": "Mg3Ru2PdSn3", "space_group": "P-62m", "property": "band gap", "method": {"name": "HSE06, without phonons or spin–orbit coupling", "program": "dft", "known_error": "In our tests HSE06 closed several narrow gaps, of up to 0.3 eV, and an optical one of 0.75 eV. A zero can also be false where the real crystal has a lower symmetry."}, "values": {"band_gap_eV": 0.0, "band_gap_with_spin_orbit_eV": null}, "structure": {"cell": {"a": 7.485, "c": 3.283}, "sites": [["Mg", "3f", 0.2749, 0, 0], ["Ru", "2c", "1/3", "2/3", 0], ["Pd", "1b", 0, 0, 0.5], ["Sn", "3g", 0.6168, 0, 0.5]], "relaxed_in": "r²SCAN", "starting_structure": "a calculated one from the Alexandria database"}, "ground_state": {"method": "r²SCAN", "program": "dft", "energy_above_hull_meV_per_atom": 80, "band_gap_eV": 0.0, "band_gap_with_spin_orbit_eV": 0.0, "magnetic_order": "none"}, "notes_on_the_results": {"notes": ["HSE06 with spin–orbit coupling wasn't run, since so plain a metal would have no gap with it either."]}, "run_times": {"this_property": ["HSE06 single point with band energies (9 atoms, 128 k-points, bands at 7 k-points): 57 s on 16 vCPUs (AMD EPYC)."]}}